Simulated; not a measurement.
{"formula": "C11H12ClNO3", "space_group": "P-1", "property": "relaxed structure and formation energy", "method": {"name": "r²SCAN+rVV10", "program": "dft", "known_error": "On molecular and organic crystals with hydrogen in our tests, none with a Hubbard U, it put 14 formation energies 0.1 eV per atom below their measured enthalpies, and made volumes 5% too small, on average. Its competing phases and elements may have used any of our builds. Put on one zero, their energies agreed within 0.13 meV per atom in nine of ten, but about one magnetic run in fifty ended in another state."}, "notes": ["A learned potential took the relaxation's first steps, and DFT finished it. No distortion of lower symmetry was looked for, except any that an order of spins or orbitals brings, so the crystal may be unstable against one.", "The hull is built from a list of measured and predicted phases of these elements, in the same method. Most of those were relaxed by a learned potential and then loosely by DFT, which in a few left the potential's cell as it was.", "The formation energy leaves out zero-point energy, which matters with so much hydrogen.", "The cohesive energy is relative to free atoms, and not to free molecules.", "An organic compound can lie far above the hull and still keep, since its bonds change only over high barriers.", "The groups are judged by their atoms' distances, and leave out bonds to metals.", "A label such as C1 counts that element's sites, in the structure's order.", "The formation energy is relative to graphite, H₂ molecules, O₂ molecules, N₂ molecules and Cl₂ molecules.", "Our list of phases has no other structure of this formula, so none was compared.", "In a crystal of molecules, the gap in r²SCAN+rVV10 was typically 35 to 45% narrower than by G₀W₀ in our tests."], "structure": {"cell": {"a": 6.731, "b": 8.732, "c": 9.447, "alpha": 74.4, "beta": 83.33, "gamma": 82.62}, "sites": [["C", "2i", 0.0331, 0.1956, 0.4733], ["C", "2i", 0.0837, 0.2988, 0.6781], ["C", "2i", 0.1071, 0.6172, 0.3308], ["C", "2i", 0.1526, 0.2058, 0.5796], ["C", "2i", 0.1571, 0.7205, 0.5321], ["C", "2i", 0.1986, 0.1506, 0.9239], ["C", "2i", 0.213, 0.3024, 0.7959], ["C", "2i", 0.2286, 0.6264, 0.436], ["C", "2i", 0.258, 0.3136, 0.0917], ["C", "2i", 0.2718, 0.4537, 0.9554], ["C", "2i", 0.3228, 0.1616, 0.0439], ["H", "2i", 0.0408, 0.144, 0.9666], ["H", "2i", 0.0849, 0.1251, 0.3956], ["H", "2i", 0.1027, 0.3129, 0.1407], ["H", "2i", 0.1591, 0.5427, 0.2565], ["H", "2i", 0.2178, 0.5666, 0.9824], ["H", "2i", 0.25, 0.0454, 0.8828], ["H", "2i", 0.3016, 0.1412, 0.5861], ["H", "2i", 0.3543, 0.3244, 0.1731], ["H", "2i", 0.371, 0.3068, 0.7496], ["H", "2i", 0.3757, 0.5604, 0.444], ["H", "2i", 0.428, 0.4601, 0.9066], ["H", "2i", 0.4828, 0.1549, 0.0065], ["O", "2i", 0.1494, 0.4413, 0.8466], ["O", "2i", 0.2209, 0.8102, 0.7296], ["O", "2i", 0.4559, 0.6589, 0.6415], ["N", "2i", 0.2857, 0.7304, 0.6421], ["Cl", "2i", 0.2997, 0.9874, 0.2002]], "relaxed_in": "r²SCAN+rVV10", "before_relaxation": {"source": "a measured one from the Crystallography Open Database", "space_group": "P-1", "cell": {"a": 6.903, "b": 8.862, "c": 9.524, "alpha": 74.76, "beta": 84.1, "gamma": 82.37}, "sites": [["C", "2i", 0.0284, 0.1975, 0.474], ["C", "2i", 0.0817, 0.2974, 0.6784], ["C", "2i", 0.1047, 0.6203, 0.3296], ["C", "2i", 0.1478, 0.2069, 0.5793], ["C", "2i", 0.1568, 0.7201, 0.5301], ["C", "2i", 0.198, 0.1507, 0.923], ["C", "2i", 0.2121, 0.299, 0.796], ["C", "2i", 0.226, 0.6277, 0.4345], ["C", "2i", 0.2581, 0.3118, 0.09], ["C", "2i", 0.2714, 0.4492, 0.9553], ["C", "2i", 0.3202, 0.1604, 0.0436], ["H", "2i", 0.0596, 0.1429, 0.9608], ["H", "2i", 0.0726, 0.1362, 0.4064], ["H", "2i", 0.122, 0.3121, 0.1345], ["H", "2i", 0.1494, 0.5584, 0.2626], ["H", "2i", 0.2298, 0.5491, 0.9835], ["H", "2i", 0.2467, 0.0557, 0.8882], ["H", "2i", 0.2754, 0.1513, 0.5842], ["H", "2i", 0.345, 0.3211, 0.163], ["H", "2i", 0.3508, 0.3018, 0.754], ["H", "2i", 0.3531, 0.571, 0.4408], ["H", "2i", 0.4093, 0.4511, 0.9148], ["H", "2i", 0.4608, 0.1594, 0.0056], ["O", "2i", 0.151, 0.4377, 0.8456], ["O", "2i", 0.2225, 0.807, 0.728], ["O", "2i", 0.4526, 0.6602, 0.6387], ["N", "2i", 0.2855, 0.7301, 0.6398], ["Cl", "2i", 0.2962, 0.991, 0.1975]]}}, "values": {"formation_energy_eV_per_atom": -0.175, "energy_above_hull_meV_per_atom": 343, "cohesive_energy_eV_per_atom": 4.73, "band_gap_eV": 2.63, "gap_is_direct": false, "least_direct_gap_eV": 2.69, "density_g_per_cm3": 1.52, "volume_Å3_per_atom": 9.44, "magnetic_order": "none", "covalent_groups_of_non_metals_per_formula_unit": {"C11H12ClNO3": 1}, "dimensions_of_bonding": 0, "is_polar": false, "nearest_neighbours_Å": {"C–H": 1.08, "O–N": 1.23, "C–C": 1.38, "C–O": 1.42, "C–Cl": 1.82}, "neighbours": {"C1, C3, C4 and C8": "1 H at 1.08 Å and 2 C at 1.38 to 1.40 Å (C–C–C 118 to 121°)", "C2": "3 C (1 at 1.39, 1 at 1.40 and 1 at 1.50 Å)", "C5": "2 C at 1.39 Å and 1 N at 1.45 Å", "C6 and C9": "2 H at 1.09 Å (108 to 109° apart) and 2 C at 1.51 to 1.54 Å (C–C–C 108 to 109°)", "C7": "1 H at 1.10 Å, 1 O at 1.42 Å and 2 C at 1.50 and 1.54 Å", "C10": "2 H at 1.09 and 1.10 Å (109° apart), 1 O at 1.42 Å and 1 C at 1.52 Å (O–C–C 112°)", "C11": "1 H at 1.09 Å, 2 C at 1.51 Å (C–C–C 111°) and 1 Cl at 1.82 Å", "H1, H2, H3, H4, H5, H6, H7, H8, H9, H10, H11 and H12": "1 C at 1.08 to 1.10 Å", "O1": "2 C at 1.42 Å (111° apart)", "O2 and O3": "1 N at 1.23 Å", "N": "2 O at 1.23 Å (123° apart) and 1 C at 1.45 Å", "Cl": "1 C at 1.82 Å"}, "lowest_mixture_of_other_formulas": [{"formula": "C", "share_of_atoms": 0.375}, {"formula": "H2O", "space_group": "R-3", "share_of_atoms": 0.321, "formation_energy_eV_per_atom": -1.067, "structure_is_from": "the Materials Project"}, {"formula": "NH4Cl", "space_group": "P-43m", "share_of_atoms": 0.214, "formation_energy_eV_per_atom": -0.706, "structure_is_from": "the Materials Project"}, {"formula": "CH4", "space_group": "I-43m", "share_of_atoms": 0.089, "formation_energy_eV_per_atom": -0.258, "structure_is_from": "the Materials Project"}], "energy_above_that_mixture_meV_per_atom": 343}, "measured": ["Measured at 113 K: a = 6.903 Å, b = 8.862 Å, c = 9.524 Å, α = 74.76°, β = 84.10° and γ = 82.37° (Liu et al., The Journal of organic chemistry, 2016; COD 4036858). The relaxed volume is 4.9% smaller. In the measured cell, the relaxed fractional coordinates put every atom but H within 0.05 Å of its measured place, and every H within 0.20 Å. A measured place of H is often rough, above all where it was found with X-rays, which hardly see H and put it too near the atom that it is bonded to."], "notes_on_the_results": {"notes": ["The strongest bonds, judged by their lengths, form separate C₁₁H₁₂O₃NCl groups, and the shortest contact between those is H–H at 2.10 Å. Between atoms other than H it is O–N at 2.92 Å.", "No moments survive from a start with parallel spins.", "The band gap is indirect, from a point near k = (0.18, 0.25, 0.31) to a point near k = (0.4, −0.33, 0.39). The least direct gap lies at a point near k = (0.21, 0.47, 0.45). Here k is in the reciprocal axes of the conventional cell."]}, "run_times": {"relaxation_and_ground_state": ["The learned potential PET-MAD, first guess at the structure, which DFT may not use (56 atoms): 34 s on 4 vCPUs (AMD EPYC).", "r²SCAN+rVV10 single point (56 atoms, 18 k-points, spin-polarised): 15 s on 16 vCPUs (AMD EPYC).", "r²SCAN+rVV10 relaxation, 2 runs (56 atoms): 23 s (80 k-points, 2 steps) and 31 s (18 k-points, 14 steps) on 16 vCPUs (AMD EPYC).", "r²SCAN+rVV10 single point with band energies, 3 runs (56 atoms, 18 k-points): from 14 s (bands at 30 k-points) to 27 s (bands at 94 k-points) on 16 vCPUs (AMD EPYC), summing to 56 s.", "Together these used 36 vCPU-minutes."]}}